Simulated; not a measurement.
{"formula": "Mn3GeC", "space_group": "I4/mcm", "property": "orbital make-up of the electronic states", "method": {"name": "r²SCAN, with Löwdin's projections of the states", "program": "our DFT code", "known_error": "In our tests on 61 crystals, our DFT code and VASP agreed within 0.05 eV on a centre and 1 point on a share nine times in ten, but another choice of orbitals often changes a share by 10 to 60% of itself, and typically moves a centre by 0.1 eV, or by 0.3 for an early metal's d and 0.7 for a metal's p."}, "notes": ["Our DFT code projects the states on free atoms' orbitals, made orthogonal by Löwdin's method, and our own script averages over energy, so counts and shares are approximate.", "A shell's centre is the mean energy of the middle 80% of its filled states, over all its element's atoms, and its marks are the means around their 10% and 90% points. Its count includes its share of the bonds, so a formally empty shell has one too.", "Energies are from the Fermi level, and states are counted down to −12 eV, or −17 for Ge 4s, Ge 4p and C 2p. A shell may have gaps between its marks, so its centre is a mean and needn't be a level. Weight in a distant band can pull a mark far out, and the centre too.", "Densities of states are of both spins, and are converged to about 5%, except beside narrow peaks and in dips. Those at the Fermi level are averaged over about 0.1 eV, so beside a steep edge they take in its tail.", "The rest of the states lies in shells that aren't named, such as most elements' outer s, or in no orbital, as between the atoms. Most metals' empty p shells aren't projected on, so their neighbours' counts and shares take in part of that weight.", "The remaining notes are on the crystal's structure and ground state.", "A real form can lie above another if it is made at high pressure or temperature. DFT can also misrank two forms, as r²SCAN puts rutile above anatase, and hcp Co above bcc.", "r²SCAN can give a metal moments that are too large, or that the real one lacks, and can choose the wrong order."], "structure": {"cell": {"a": 5.28, "c": 8.344}, "sites": [["Mn", "4a", 0, 0, 0.25], ["Mn", "8h", 0.1727, 0.6727, 0], ["Ge", "4b", 0, 0.5, 0.25], ["C", "4c", 0, 0, 0]], "relaxed_in": "r²SCAN", "starting_structure": "a measured one from the Crystallography Open Database"}, "values": {"filled_shells": {"Mn 3d": {"electrons_per_atom": 5.7, "centre_eV": -2.6, "lower_mark_eV": -5.2, "upper_mark_eV": -0.8}, "Ge 4s": {"electrons_per_atom": 1.5, "centre_eV": -9.59, "lower_mark_eV": -10.3, "upper_mark_eV": -4.9}, "Ge 4p": {"electrons_per_atom": 3.2, "centre_eV": -3.82, "lower_mark_eV": -6.3, "upper_mark_eV": -1.2}, "C 2p": {"electrons_per_atom": 3.5, "centre_eV": -4.82, "lower_mark_eV": -6.5, "upper_mark_eV": -2.1}}, "states_at_the_fermi_level_per_eV_per_atom": 0.31, "mean_states_per_eV_per_atom_in_ranges_from_the_fermi_level": {"−1.5 to 0 eV": 0.75, "−0.3 to 0 eV": 0.43, "0 to 0.3 eV": 0.41, "0 to 1.5 eV": 0.53}, "shares_at_the_fermi_level_percent": {"Mn 3d": 83, "Ge 4p": 7, "C 2p": 3, "the rest": 6}, "states_at_the_fermi_level_per_eV_per_atom_of_its_element": {"Mn 3d": 0.43, "Ge 4s": 0.008, "Ge 4p": 0.12, "C 2p": 0.052}}, "ground_state": {"method": "r²SCAN", "program": "our DFT code", "energy_above_hull_meV_per_atom": 37, "magnetic_order": "ferrimagnetic"}, "notes_on_the_results": {"notes": ["Within 1.5 eV of the Fermi level the density of states, per eV and atom and averaged over about 0.1 eV, is highest (1.18) at −1.35 eV. Within 1.5 eV of the Fermi level it is lowest (0.31) at the Fermi level.", "The remaining notes are on the crystal's structure and ground state.", "The crystal lies 37 meV per atom above another structure of this formula, one built by analogy with a form of V₃GeC, in space group Cmcm."]}, "run_times": {"this_property": ["Our DFT code, r²SCAN single point with density of states (10 atoms, 9×9×9 k-mesh, 16×16×16 k-mesh for the density of states, spin-polarised): 63 s on 16 vCPUs (AMD EPYC)."]}}